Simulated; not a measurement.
{"formula": "TiO2", "space_group": "I4/mmm", "property": "electric field gradients and quadrupole couplings", "method": {"name": "r²SCAN", "program": "dft", "known_error": "In our tests on 74 crystals, 83 quadrupole couplings of various elements lay typically 10% from the measured ones, and within 25% four times in five, though small ones can be far off."}, "notes": ["The gradients are for atoms at rest. Vzz is the tensor's principal value of largest size. A coupling is the size of eQVzz/h, for the isotope's tabulated quadrupole moment Q (Stone, IAEA, INDC(NDS)-0833, 2021). A site's number counts its element's sites in the structure's order.", "The remaining notes are on the crystal's structure and ground state.", "The gap in r²SCAN is typically 20 to 30% too narrow, by our tests."], "caution": "Some of these results are doubtful; see the notes after them.", "values": {"sites": {"Ti": {"Vzz_1e21_V_per_m2": 1.48, "asymmetry": 0.47, "Vzz_axis": "at right angles to c", "isotope": "49Ti", "quadrupole_coupling_size_MHz": 8.82, "highest_NQR_line_MHz": 1.85}, "O1": {"Vzz_1e21_V_per_m2": 1.69, "asymmetry": 0.81, "isotope": "17O", "quadrupole_coupling_size_MHz": 1.04, "highest_NQR_line_MHz": 0.285}, "O2": {"Vzz_1e21_V_per_m2": -3.21, "asymmetry": 0.4, "isotope": "17O", "quadrupole_coupling_size_MHz": 1.99, "highest_NQR_line_MHz": 0.579}}}, "measured": ["Measured on TiO2 (P42/mnm): field gradient asymmetry 0.19 (for Ti, at room temperature, by nuclear magnetic resonance, on a powder).", "Measured on TiO2 (I41/amd): quadrupole coupling 4.79 MHz (for Ti, for ⁴⁹Ti, at room temperature, by nuclear magnetic resonance, on a powder)."], "structure": {"cell": {"a": 8.698, "c": 3.762}, "sites": [["Ti", "8i", 0.2911, 0, 0], ["O", "8h", 0.1601, 0.1601, 0], ["O", "8j", 0.1512, 0.5, 0]], "relaxed_in": "r²SCAN", "starting_structure": "a calculated one from the Alexandria database"}, "ground_state": {"method": "r²SCAN", "program": "dft", "energy_above_hull_meV_per_atom": 44, "magnetic_order": "none"}, "notes_on_the_results": {"notes": ["Where the asymmetry is near 1, Vzz's sign and axis say little.", "The remaining notes are on the crystal's structure and ground state.", "The crystal's relaxation began in space group I4/m with 12 atoms in the primitive cell, and ended within 0.03 Å of the higher symmetry of space group I4/mmm.", "The crystal lies 44 meV per atom above another structure of this formula, a measured one (COD 7206075) in space group I4_1/amd.", "Another structure of this formula, a measured one (COD 9001681) in space group P4_2/mnm, lies 30 meV per atom below the crystal."]}, "run_times": {"this_property": ["r²SCAN single point with electric field gradients (12 atoms, 320 k-points): 9 s on 4 vCPUs (Intel Xeon)."]}}